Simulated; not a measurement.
{"formula": "LiNpTiS4", "space_group": "Imma", "property": "electric field gradients and quadrupole couplings", "method": {"name": "r²SCAN", "program": "dft", "known_error": "In our tests on 74 crystals, none a known magnet or with a U, 83 quadrupole couplings lay typically 10% from the measured ones, but small ones can be far off, and in four salts with nearly degenerate d orbitals Fe's Mössbauer splittings were mostly 1.6 to 3 times too large."}, "notes": ["The gradients are for atoms at rest. Vzz is the tensor's principal value of largest size. A coupling is the size of eQVzz/h, for the isotope's tabulated quadrupole moment Q (Stone, IAEA, INDC(NDS)-0833, 2021). A site's number counts its element's sites in the structure's order.", "Spin–orbit coupling is left out, which can move the gradients at and beside Np. In our tests it moved some heavy elements' by next to nothing, and Bi's in Bi₂Se₃ by over half.", "The gradients are those of the magnetic state, whose order, uneven filling of the orbitals or slight distortion can give a site a gradient or an asymmetry that the structure's symmetry forbids. Where it makes a site's atoms differ, the largest is given. An NQR line leaves out the hyperfine field of that order, which would split it.", "The remaining notes are on the crystal's structure and ground state.", "A partly filled 5f shell has several states in r²SCAN, and a calculation can end in one that is up to 0.1 eV per atom above the lowest, with another gap and another ranking of the magnetic orders.", "The ground state's moments on neptunium are the spins alone, without the orbital moments that spin–orbit coupling brings. The real moments on neptunium, and their order, may be quite different, or they may vanish.", "r²SCAN puts the filled 5f levels of neptunium too high and the empty ones too low, which can close a gap, and then makes its magnetic order unreliable.", "Without a U, r²SCAN can turn an insulating sulfide or selenide with moments into a metal, as r²SCAN did GaV₄S₈ in our tests, though most such metals had no gap in HSE06 either.", "r²SCAN can give a metal moments that are too large, or that the real one lacks, and can choose the wrong order."], "caution": "Some of these results are doubtful; see the notes after them.", "structure": {"cell": {"a": 7.211, "b": 8.009, "c": 10.732}, "sites": [["Li", "4e", 0, 0.25, 0.6328], ["Np", "4a", 0, 0, 0], ["Ti", "4c", 0.25, 0.25, 0.25], ["S", "8h", 0, 0.0358, 0.2537], ["S", "8i", 0.2538, 0.25, 0.0207]], "relaxed_in": "r²SCAN", "starting_structure": "a calculated one from the Alexandria database"}, "values": {"sites": {"Li": {"Vzz_1e21_V_per_m2": 0.03}, "Np": {"Vzz_1e21_V_per_m2": null}, "Ti": {"Vzz_1e21_V_per_m2": 1.91, "asymmetry": 0.39, "Vzz_axis": "at 63° to its shortest bond (to S)", "isotope": "49Ti", "quadrupole_coupling_size_MHz": 11.4, "highest_NQR_line_MHz": 2.4}, "S1": {"Vzz_1e21_V_per_m2": -3.36, "asymmetry": 0.13, "isotope": "33S", "quadrupole_coupling_size_MHz": 5.63, "highest_NQR_line_MHz": 2.82}, "S2": {"Vzz_1e21_V_per_m2": 3.18, "asymmetry": 0.12, "isotope": "33S", "quadrupole_coupling_size_MHz": 5.33, "highest_NQR_line_MHz": 2.67}}}, "ground_state": {"method": "r²SCAN", "program": "dft", "energy_above_hull_meV_per_atom": 52, "magnetic_order": "ferromagnetic"}, "notes_on_the_results": {"notes": ["In 10²¹ V/m², Vzz comes out as −21.0 (asymmetry 0.33) at Np. That isn't given as a value, since the f shell may be partly filled, and this calculation can't be relied on for which of its orbitals are filled.", "At Li, S1 and S2, a coarser mesh of k-points may change the gradient by up to a quarter, or by 0.04 × 10²¹ V/m² where it is small.", "At Li the asymmetry comes out as 0.36, and 7Li's coupling and highest NQR line as 0.026 and 0.013 MHz. Only Vzz is given as a value, and it shows only that the gradient is near zero, since in a metal so small a one may be mostly the k-mesh's noise.", "The remaining notes are on the crystal's structure and ground state.", "Spin–orbit coupling takes the ground state's density of states at the Fermi level from 0.26 to 0.34 per eV per atom."]}, "run_times": {"this_property": ["r²SCAN single point with electric field gradients, 2 runs (14 atoms, spin-polarised): 55 s (288 k-points) and 1.8 min (576 k-points) on 16 vCPUs (Intel Xeon)."]}}